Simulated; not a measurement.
{"formula": "Zn2Te3O8", "space_group": "C2/c", "property": "point defect", "of": {"defect": "Li on Zn's site"}, "method": {"name": "HSE06 supercell at one k-point, with the atoms held where r²SCAN left them after a search in PBEsol, and corrected for its size", "program": "VASP 6.6.1, with our DFT code for the band gap and the permittivities, and pydefect 0.10.1 for the correction", "known_error": "Only two deep acceptors' levels were checked, which were 0.06 and 0.13 eV deeper than measured."}, "notes": ["Charges from +1 to −1 were calculated, in a supercell of 78 atoms whose images lie 10.0 Å apart. There, at one mean-value k-point, away from Γ, VASP relaxed nine defect structures with PBEsol, and then, with r²SCAN, the best at each charge that the defect held. A relaxation stops, often at its first step in the second functional, once it is predicted to gain under 4 meV more in the first or 8 meV in the second, and that gain is counted. One that runs out of steps may have up to 50 meV left. The size correction (after Kumagai and Oba) uses a static permittivity of 10 to 29 by axis.", "This Li has no valence electron left to give once the defect's charge is −1, so at +1 the further holes are on the host's atoms. Only the nearest neighbours are listed, so longer bonds may be left out.", "The remaining notes are on the crystal's structure and ground state.", "The gap in r²SCAN is typically 20 to 30% too narrow, by our tests."], "caution": "Some of these results are doubtful; see the notes after them.", "structure": {"cell": {"a": 12.696, "b": 5.192, "c": 11.833, "beta": 99.71}, "sites": [["Zn", "8f", 0.2275, 0.2197, 0.3427], ["Te", "4e", 0, 0.8664, 0.25], ["Te", "8f", 0.1368, 0.2035, 0.0534], ["O", "8f", 0.0815, 0.0908, 0.3545], ["O", "8f", 0.1133, 0.1037, 0.6411], ["O", "8f", 0.1971, 0.388, 0.1863], ["O", "8f", 0.2355, 0.5179, 0.4624]], "relaxed_in": "r²SCAN", "starting_structure": "a measured one from the Crystallography Open Database"}, "values": {"host_band_gap_eV": 4.75, "stable_charges": [1, -1], "transition_levels": [{"charges": "+1/-1", "above_valence_band_eV": 1.06, "below_conduction_band_eV": 3.69}]}, "ground_state": {"method": "r²SCAN", "program": "our DFT code", "energy_above_hull_meV_per_atom": 0, "magnetic_order": "none"}, "notes_on_the_results": {"notes": ["VASP then ran HSE06 on four of the defect's structures and on the perfect cell, with the atoms held. Those are the states that were stable in r²SCAN or might become so, and the hybrid hasn't tested any other charge. The valence-band top is the perfect cell's highest level, moved by r²SCAN's step from its k-point to the true top, and the gap of 4.8 eV is HSE06's by our DFT code. These values leave out spin–orbit coupling, which narrows the ground state's gap by 0.03 eV.", "As the Fermi level rises through the gap, the defect's charge goes from +1 to −1. (+1/−1) lies 1.06 eV above the valence-band top and 3.69 eV below the conduction-band bottom. It takes more than one electron at once (negative U), and there the charge 0 lies 0.23 eV higher.", "Counting from the valence-band top, the study from r²SCAN's energies, in the same gap, has (+1/−1) at 1.00 eV.", "At a charge of −1, it has 5 O at 2.02 to 2.24 Å, where Zn had 5 O at 2.00 to 2.20 Å. At a charge of +1, it has 4 O at 1.99 to 2.22 Å, where Zn had 5 O at 2.00 to 2.20 Å (of which 1 O is now 2.47 Å away), and lies 0.3 Å off the site, and one O atom has moved 0.8 Å off its site.", "HSE06 often makes so wide a gap too narrow, by a few tenths of an eV or, in the widest, by over 2 eV, so levels may lie further from one edge or both than is given, and one just inside the true gap may be missed."]}, "run_times": {"this_property": ["Our DFT code, r²SCAN single point (26 atoms, 24 k-points): 10 s on 4 vCPUs (AMD EPYC 9R45).", "Our DFT code, HSE06 single point with band energies (26 atoms, 16 k-points, bands at 4 k-points): 2.2 min on 16 vCPUs (AMD EPYC).", "Our DFT code, r²SCAN single point with band energies (26 atoms, 60 k-points, bands at 4 k-points): 21 s on 4 vCPUs (Intel Xeon 6975P-C).", "Our DFT code, r²SCAN DFPT Γ-point phonons, permittivity and Born charges with their ground state (26 atoms, 24 k-points, further k-points of its own for the field's response): 78 s on 16 vCPUs (Intel Xeon).", "pydefect, finite-size charge corrections, 19 runs: 2 to 6 s each on 4 vCPUs (AMD EPYC), summing to 56 s.", "Its runs, timed or not, include those on the perfect crystal, and the semilocal search for the defect's structures."]}}